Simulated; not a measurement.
{"formula": "GaSb", "space_group": "R-3m", "property": "electric field gradients and quadrupole couplings", "method": {"name": "r²SCAN+rVV10", "program": "dft", "known_error": "In our tests on 74 crystals, 83 quadrupole couplings of various elements lay typically 10% from the measured ones, and within 25% four times in five, though small ones can be far off."}, "notes": ["The gradients are for atoms at rest. Vzz is the tensor's principal value of largest size. A coupling is the size of eQVzz/h, for the isotope's tabulated quadrupole moment Q (Stone, IAEA, INDC(NDS)-0833, 2021).", "Spin–orbit coupling is left out, which can move the gradients at and beside Sb. In our tests it moved some heavy elements' by next to nothing, and Bi's in Bi₂Se₃ by over half.", "The remaining notes are on the crystal's structure and ground state.", "With spin–orbit coupling a gap in r²SCAN+rVV10 is usually too narrow, so it needn't be nearer the real one than the gap without."], "caution": "The crystal's structure or ground state is in some doubt; see the notes after the results.", "values": {"sites": {"Ga": {"Vzz_1e21_V_per_m2": -5.51, "asymmetry": 0.0, "isotope": "69Ga", "quadrupole_coupling_size_MHz": 22.8, "highest_NQR_line_MHz": 11.4}, "Sb": {"Vzz_1e21_V_per_m2": 23.1, "asymmetry": 0.0, "Vzz_axis": "along c (towards a neighbouring Sb)", "isotope": "121Sb", "quadrupole_coupling_size_MHz": 303, "highest_NQR_line_MHz": 90.8}}}, "structure": {"cell": {"a": 4.325, "c": 21.233}, "sites": [["Ga", "6c", 0, 0, 0.0577], ["Sb", "6c", 0, 0, 0.4335]], "relaxed_in": "r²SCAN+rVV10", "starting_structure": "a calculated one from the Alexandria database"}, "ground_state": {"method": "r²SCAN+rVV10", "program": "dft", "energy_above_hull_meV_per_atom": 84, "magnetic_order": "none"}, "notes_on_the_results": {"notes": ["By Löwdin's projections, Sb's p orbital along the axis of Vzz holds 0.97 electrons, and the two across it 1.16 each on average. These counts move charge from anions to cations, so they compare only between sites with like neighbours, and to about 0.03 electron. In our tests an imbalance of under 0.2 electron followed the gradient poorly.", "The remaining notes are on the crystal's structure and ground state.", "The crystal lies 84 meV per atom above another structure of this formula, one from the Materials Project in space group F-43m.", "In r²SCAN+rVV10, a gap as narrow as this crystal's is often half the real one, or less."]}, "run_times": {"this_property": ["r²SCAN+rVV10 single point with electric field gradients (4 atoms, 392 k-points): 9 s on 4 vCPUs (Intel Xeon).", "r²SCAN+rVV10 single point (4 atoms, 392 k-points): 12 s on 4 vCPUs (Intel Xeon).", "Together these used 84 vCPU-seconds."]}}